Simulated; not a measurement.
{"formula": "Y5Bi4Sb", "space_group": "Immm", "property": "relaxed structure and formation energy", "method": {"name": "r²SCAN+rVV10", "program": "our DFT code"}, "notes": ["A learned potential took the relaxation's first steps, and DFT finished it. No distortion of lower symmetry was looked for, except any that an order of spins or orbitals brings, so the crystal may be unstable against one.", "The values with spin–orbit coupling rest on a further run, with no atom moved. All the others leave it out. In our tests on six compounds, our DFT code and VASP differed by 0.01 eV per atom on average in the coupling's effect on the formation energy.", "The hull is built from a list of measured and predicted phases of these elements, in the same method. Most of those were relaxed by a learned potential and then loosely by DFT, which in a few left the potential's cell as it was.", "In our tests the cohesive energies of 22 transition metals missed by 0.4 eV per atom on average, and a compound carries its elements' errors in proportion.", "Without spin–orbit coupling, which lowers free atoms of Tl, Pb, Bi and Po, the cohesive energy is too high.", "The states at the Fermi level are averaged over about 0.1 eV.", "A label such as Y1 counts that element's sites, in the structure's order.", "The formation energy is relative to hcp Y (ferromagnetic in r²SCAN+rVV10, unlike the real metal; the moments lower that metal by about 40 meV per Y atom), rhombohedral Bi and rhombohedral Sb.", "Our list of phases has no other structure of this formula, so none was compared."], "structure": {"cell": {"a": 4.434, "b": 6.267, "c": 22.175}, "sites": [["Y", "2a", 0, 0, 0], ["Y", "4i", 0, 0, 0.2004], ["Y", "4i", 0, 0, 0.4022], ["Bi", "4j", 0.5, 0, 0.1], ["Bi", "4j", 0.5, 0, 0.3009], ["Sb", "2d", 0.5, 0, 0.5]], "relaxed_in": "r²SCAN+rVV10", "before_relaxation": {"source": "a calculated one from the Alexandria database", "space_group": "Immm", "cell": {"a": 4.461, "b": 6.311, "c": 22.324}, "sites": [["Y", "2a", 0, 0, 0], ["Y", "4i", 0, 0, 0.2006], ["Y", "4i", 0, 0, 0.4028], ["Bi", "4j", 0.5, 0, 0.1001], ["Bi", "4j", 0.5, 0, 0.3012], ["Sb", "2d", 0.5, 0, 0.5]]}}, "values": {"formation_energy_eV_per_atom": -1.192, "energy_above_hull_meV_per_atom": 1, "cohesive_energy_eV_per_atom": 4.66, "band_gap_eV": 0.0, "states_at_fermi_level_per_eV_per_atom": 0.11, "unenhanced_sommerfeld_coefficient_mJ_per_K2_per_mol_of_atoms": 0.27, "density_g_per_cm3": 7.56, "volume_Å3_per_atom": 30.81, "magnetic_order": "none", "formation_energy_with_spin_orbit_eV_per_atom": -1.179, "band_gap_with_spin_orbit_eV": 0.0, "states_at_fermi_level_with_spin_orbit_per_eV_per_atom": 0.15, "dimensions_of_bonding": 3, "is_polar": false, "nearest_neighbours_Å": {"Y–Sb": 3.1, "Y–Bi": 3.13}, "neighbours": {"Y1": "2 Sb at 3.13 Å and 4 Bi at 3.14 Å", "Y2": "6 Bi (2 at 3.13 and 4 at 3.14 Å) [octahedron]", "Y3": "2 Sb at 3.10 Å and 4 Bi (2 at 3.13 and 2 at 3.16 Å)", "Bi1": "6 Y (2 at 3.13 and 4 at 3.14 Å) [octahedron]", "Bi2": "6 Y (2 at 3.13, 2 at 3.14 and 2 at 3.16 Å) [octahedron]", "Sb": "6 Y (4 at 3.10 and 2 at 3.13 Å) [octahedron]"}, "lowest_mixture_of_other_formulas": [{"formula": "YBi", "space_group": "Fm-3m", "share_of_atoms": 0.75, "formation_energy_eV_per_atom": -1.141, "structure_is_from": "the Materials Project"}, {"formula": "Y5BiSb4", "space_group": "R-3m", "share_of_atoms": 0.25, "formation_energy_eV_per_atom": -1.352, "structure_is_by_analogy": true}], "energy_above_that_mixture_meV_per_atom": 1}, "notes_on_the_results": {"notes": ["The relaxed crystal is itself among the listed phases, one from Alexandria.", "No lower state came from starting with parallel spins.", "Its electrons could fill whole bands, but these overlap the next by at least 0.95 eV."], "on_the_method": {"known_error": "On compounds with a large volume per atom in our tests, it missed measured formation enthalpies by 0.06 eV per atom and volumes by 1.7% on average. Its competing phases and elements may have used any of our builds. Put on one zero, their energies agreed within 0.13 meV per atom in nine of ten, but about one magnetic run in fifty ended in another state."}}, "run_times": {"relaxation_and_ground_state": ["The learned potential PET-MAD, first guess at the structure, which DFT may not use (10 atoms): 12 s on 4 vCPUs (AMD EPYC).", "Our DFT code, r²SCAN+rVV10 single point, 2 runs (10 atoms): 11 s (120 k-points, light settings) and 13 s (25 k-points, spin-polarised) on 4 vCPUs (AMD EPYC).", "Our DFT code, r²SCAN+rVV10 single point, 3 runs (10 atoms): from 7 s (120 k-points, spin-polarised, light settings) to 9 s (336 k-points) on 16 vCPUs (AMD EPYC), summing to 23 s.", "Our DFT code, r²SCAN+rVV10 relaxation (10 atoms, 120 k-points, 5 steps): 10 s on 16 vCPUs (AMD EPYC).", "Our DFT code, r²SCAN+rVV10 single point with band energies (10 atoms, 200 k-points, bands at 156 k-points): 12 s on 16 vCPUs (AMD EPYC).", "Our DFT code, r²SCAN+rVV10 single point with density of states (10 atoms, 64 k-points, 512-point k-mesh for the density of states): 14 s on 16 vCPUs (AMD EPYC).", "Our DFT code, r²SCAN+rVV10+SOC single point with density of states (10 atoms, 64 k-points, 512-point k-mesh for the density of states): 26 s on 16 vCPUs (AMD EPYC).", "Together these used 25 vCPU-minutes."]}}